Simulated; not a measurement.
{"formula": "KAg2YF6", "space_group": "R3", "property": "orbital make-up of the electronic states", "method": {"name": "r²SCAN, with Löwdin's projections of the states", "program": "our DFT code", "known_error": "In our tests on 61 crystals, our DFT code and VASP agreed within 0.05 eV on a centre and 1 point on a share nine times in ten, but another choice of orbitals often changes a share by 10 to 60% of itself, and typically moves a centre by 0.1 eV, or by 0.3 for an early metal's d and 0.7 for a metal's p."}, "notes": ["Our DFT code projects the states on free atoms' orbitals, made orthogonal by Löwdin's method, and our own script averages over energy, so counts and shares are approximate.", "A shell's centre is the mean energy of the middle 80% of its filled states, over all its element's atoms, and its marks are the means around their 10% and 90% points. Its count includes its share of the bonds, so a formally empty shell has one too.", "What a shell has below the lowest energy that is counted, as in the 2s bands of N, O and F, is left out, so its count can be short.", "Energies are from the valence-band top, and states are counted down to −12 eV, or −17 for K 3p. A shell may have gaps between its marks, so its centre is a mean and needn't be a level. Weight in a distant band can pull a mark far out, and the centre too.", "The shares of the highest filled and the lowest empty state are means over any states that are degenerate with them. Those within 0.3 eV can differ, since a flatter band nearby can outweigh that state.", "The d shell of Y is wide enough to take in part of the neighbours' states, so its weight in the filled states can be too high.", "The remaining notes are on the crystal's structure and ground state.", "r²SCAN puts Cu's and Ag's filled d levels too high, so such a compound's gap is typically 1 to 2 eV too narrow, and can close."], "caution": "Some of these results are doubtful; see the notes after them.", "structure": {"cell": {"a": 6.183, "c": 15.695}, "sites": [["K", "3a", 0, 0, 0], ["Ag", "3a", 0, 0, 0.2206], ["Ag", "3a", 0, 0, 0.7261], ["Y", "3a", 0, 0, 0.5079], ["F", "9b", 0.0363, 0.3443, 0.1096], ["F", "9b", 0.0705, 0.6792, 0.2651]], "relaxed_in": "r²SCAN", "starting_structure": "a calculated one from the Alexandria database"}, "values": {"filled_shells": {"K 3p": {"electrons_per_atom": 6.0, "centre_eV": -11.19, "lower_mark_eV": -11.2, "upper_mark_eV": -11.2}, "Ag 4d": {"electrons_per_atom": 10.0, "centre_eV": -0.71, "lower_mark_eV": -2.5, "upper_mark_eV": -0.1}, "Y 4d": {"electrons_per_atom": 1.0, "centre_eV": -4.07, "lower_mark_eV": -4.4, "upper_mark_eV": -2.9}, "F 2p": {"electrons_per_atom": 5.7, "centre_eV": -3.45, "lower_mark_eV": -4.2, "upper_mark_eV": -2.3}}, "shares_within_0.3_eV_of_the_valence_band_top_percent": {"Ag 4d": 79, "F 2p": 19, "the rest": 1}, "shares_within_0.3_eV_of_the_conduction_band_bottom_percent": {"F 2p": 4, "the rest": 96}, "shares_of_the_highest_filled_state_percent": {"Ag 4d": 77, "F 2p": 22, "the rest": 1}, "shares_of_the_lowest_empty_state_percent": {"F 2p": 2, "the rest": 97}}, "ground_state": {"method": "r²SCAN", "program": "our DFT code", "energy_above_hull_meV_per_atom": 89, "magnetic_order": "none"}, "notes_on_the_results": {"notes": ["The highest energy at which K 3p holds most of the states is −11.15 eV, and the next band begins 6.65 eV above that.", "The rest of the states lies in shells that aren't named, such as most elements' outer s, or in no orbital, as between the atoms. At the conduction-band bottom it is so large that the named shells are a poor description. Most metals' empty p shells aren't projected on, so their neighbours' counts and shares take in part of that weight."]}, "run_times": {"this_property": ["Our DFT code, r²SCAN single point with density of states (10 atoms, 5×5×5 k-mesh, 11×11×11 k-mesh for the density of states): 14 s on 16 vCPUs (AMD EPYC)."]}}